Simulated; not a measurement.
{"material": "amorphous Hf₄₅Zr₃₇Sc₁₈ oxide", "nominal_atomic_percent": {"Hf": 15.46, "O": 65.64, "Sc": 6.19, "Zr": 12.71}, "how_its_cells_were_made": "The learned potential PET-MAD-S 1.6 cooled 6 melts of about 98 atoms (starting temperature 4200 to 4500 K) at 93 to 99 K/ps, with its pressure corrected to DFT's, to 45% of their starting temperature, and then to 300 K in a few ps. VASP, in r²SCAN+rVV10 without spin, then relaxed each glass's atoms and volume at 0 K. Springs kept the hot anions from pairing. So fast a quench leaves more disorder than a real glass has, and the composition may really crystallise or unmix.", "cell": "Number 6 of 6. One cell's values scatter about the glass's.", "atoms_in_the_cell": {"Hf": 15, "O": 63, "Sc": 6, "Zr": 12}, "structure": {"method": "A learned potential's quench, last relaxed in r²SCAN+rVV10 by our DFT code.", "cubic_cell_side_angstrom": 10.605, "positions_angstrom": {"Hf": [[2.95, 5.62, 4.15], [8.9, 8.68, 8.63], [1.24, 8.58, 10.05], [8.1, 1.79, 7.83], [2.85, 0.85, 0.47], [6.74, 1.42, 0.52], [9.82, 10.1, 1.66], [2.18, 3.69, 6.5], [9.69, 4.41, 8.29], [10.33, 10.45, 5.42], [0.78, 7.11, 6.97], [6.46, 8.51, 0.91], [6.94, 10.12, 3.64], [9.91, 5.24, 3.88], [0.85, 0.79, 8.33]], "O": [[9.01, 5.81, 2.01], [3.14, 4.54, 8.03], [3.57, 2.08, 9.55], [1.66, 9.89, 1.29], [6.34, 10.17, 10.57], [2.68, 9.4, 4.21], [4.96, 6.47, 4.8], [2.49, 10.12, 9.42], [5.58, 8.82, 2.81], [9.73, 3.3, 4.15], [10.57, 7.39, 9.02], [0.33, 4.56, 10.09], [4.61, 8.37, 6.7], [0.95, 6.39, 3.01], [6.04, 6.37, 1.14], [1.05, 2.8, 7.95], [3.3, 1.95, 6.73], [9.31, 2.58, 9.28], [10.42, 8.2, 1.08], [1.98, 7.16, 0.75], [7.14, 8.78, 5.14], [10.57, 9.41, 3.58], [7.96, 5.67, 4.61], [8.02, 9.27, 2.16], [10.39, 9.96, 9.44], [5.85, 3.44, 0.98], [3.36, 7.32, 2.96], [9.86, 8.7, 6.68], [8.79, 6.21, 7.64], [4.41, 8.32, 0.24], [3.92, 4.77, 2.63], [3.26, 2.02, 3.91], [6.63, 1.23, 2.67], [2.36, 7.75, 8.38], [1.45, 4.27, 4.6], [6.06, 5.24, 7.09], [8.56, 3.52, 6.95], [7.87, 10.32, 8.08], [8.57, 0.54, 4.48], [7.99, 4.93, 9.82], [0.38, 4.12, 2.01], [1.11, 1.72, 10.24], [6.43, 1.39, 6.67], [9.88, 0.94, 7.07], [7.19, 8.02, 7.52], [2.56, 2.57, 1.55], [7.74, 7.78, 10.05], [4.97, 6.82, 8.84], [6.25, 3.44, 3.81], [3.24, 4.99, 0.04], [10.27, 6.66, 5.28], [3.87, 4.46, 5.58], [6.58, 2.12, 9.23], [8.71, 0.76, 0.57], [4.88, 10.47, 8.16], [8.31, 3.08, 1.64], [4.65, 1.1, 1.25], [0.01, 1.32, 2.2], [2.46, 6.83, 5.8], [1.55, 10.32, 6.69], [0.68, 5.15, 7.22], [1.04, 1.25, 4.78], [5.08, 10.39, 4.97]], "Sc": [[8.38, 7.23, 5.84], [4.92, 1.86, 8.05], [6.15, 4.88, 5.12], [9.99, 2.52, 0.57], [8.05, 2.43, 3.62], [4.16, 6.14, 7.04]], "Zr": [[4.08, 8.72, 8.8], [4.48, 8.39, 4.49], [1.55, 8.39, 2.72], [7.38, 4.8, 1.09], [3.97, 6.38, 1.11], [1.21, 2.61, 3.2], [4.66, 2.77, 2.51], [6.91, 6.26, 8.62], [2.99, 0.57, 5.28], [0.22, 5.93, 1.03], [6.29, 9.86, 6.79], [2.26, 3.62, 9.69]]}}, "density": {"method": "The volume that VASP's r²SCAN+rVV10 gave after the learned potential's quench.", "known_error": "It was 4% from the measured density (root mean square) in 45 oxide glasses and dense films.", "g_per_cm3": 7.03}, "thermal_conductivity": {"method": "Calculated by the harmonic theory of Allen and Feldman, in r²SCAN+rVV10 without spin, by our plane-wave PAW DFT code. That relaxed the cell's atoms again at its volume, to 0.003 eV/Å, and found its force constants by perturbation theory, at 500 eV and Γ. They were interpolated to 4×4×4 wavevectors, with the long-ranged forces of the Born charges. A mode's diffusivity sums its couplings to the others by the heat flux, and we gave that sum's delta function a Gaussian's standard deviation of 1.2 meV, which is four spacings of the lower half of the modes. The modes have Bose–Einstein statistics, and the structure is frozen at every temperature. Anharmonicity, the long free paths of sound waves, any electrons' heat and a film's interfaces are left out.", "known_error": "It usually reads low, and it failed its check on films. For about 55 bulk oxide glasses at room temperature, it gave a median 0.8 of the measured value, and 0.65 to 1.1 for eight in ten. About a quarter of those were measured as diffusivities, which we multiplied by our own heat capacities. For 19 oxide and nitride films the median was 0.8 too, but that range was 0.5 to 1.6, and it predicted the changes between one laboratory's films no better than assuming none. In–Zn and In–Ga–Zn oxides read 0.45 to 0.75, and no oxide of Hf or Zr could be checked. Other temperatures are nearly unchecked, and the cold values can be much lower still, as Si₃N₄'s was at 100 K.", "at_300_k_w_per_m_k": 0.899, "along_x_y_and_z_at_300_k_w_per_m_k": [0.906, 0.907, 0.885], "by_temperature_w_per_m_k": {"100 K": 0.428, "150 K": 0.608, "200 K": 0.74, "250 K": 0.833, "300 K": 0.899, "400 K": 0.981, "500 K": 1.03, "600 K": 1.05}}, "dielectric_response": {"method": "Perturbation theory in r²SCAN+rVV10 by our DFT code, on a shifted 2×2×2 mesh, with the ions' part from the harmonic modes at Γ. One soft mode can dominate that part in a cell.", "known_error": "These weren't themselves checked against measurements. In 356 oxide cells both constants were a median 2% above those of a method in VASP, whose static constant erred by about 25% against measured oxides. That one was 1.6 to 1.8 times too high for five of nine films with much La or Zr, and only 0.4 to 0.6 of the four highest measured constants, those of Nb₂O₅, SrTa₂O₆, LaLuO₃ and a bismuth borate.", "electronic_dielectric_constant": 4.49, "static_dielectric_constant": 22.5, "mean_born_charges_e": {"Hf": 5.03, "O": -2.54, "Sc": 3.81, "Zr": 5.15}}, "run_times": ["r²SCAN+rVV10 relaxation, perturbation theory with a field and Allen–Feldman sums in our DFT code (96 atoms): 686 s on 16 vCPUs (AMD EPYC)."]}